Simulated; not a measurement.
{"series": "The size of Ru on a site of Ta in metals", "what_changes": "the host", "about": "These values are gathered from the members' own records, and the series may have further members that aren't given here. A pair of members is compared in the methods that have both. The methods disagree on it if two put it in opposite orders, each by more than any stated margin, and it's otherwise too close to tell if one is within that margin. Signs are counted likewise. A percentage is null where the mean size is within the margin. Agreement between methods doesn't show that they're right.", "quantities": [{"quantity": "the relaxation volume, in Å³", "methods_and_checks": ["Plane-wave PAW DFT, from supercells' stresses, with each method on its own lattice. On about 4×4×4 k-points the main method (PBEsol, or RPBE in Fe, Co and Ni) missed 63 measured volumes of solutes and vacancies in elemental metals by just over 25% of their mean size on average, with every clear sign right, which narrowly fails a mark that was set beforehand. It was worst in iron and for both vacancies that were checked, whose contractions came out about twice the measured ones. No compound was checked. The series' departures from straight lines depend on the k-mesh, and are unsure."], "members": [{"member": "WC-type TaN", "PBEsol": -0.6, "r²SCAN": -0.4, "RPBE": -0.3}, {"member": "rock-salt TaC", "PBEsol": -1.8, "r²SCAN": -1.5, "RPBE": -1.6}], "agreement": {"margin": 0.7, "all methods": {"on_each_member's_sign": {"agree": 1, "disagree": 0, "too_close_to_tell": 1}, "on_each_pair's_order": {"agree": 1, "disagree": 0}}, "r²SCAN against PBEsol": {"on_each_member's_sign": {"agree": 1, "disagree": 0, "too_close_to_tell": 1}, "on_each_pair's_order": {"agree": 1, "disagree": 0}, "mean_difference": 0.25, "mean_absolute_difference_as_percent_of_the_mean_size": 20.8, "mean_absolute_difference_in_changes_between_members_as_percent_of_their_mean_size": 8.3}, "RPBE against PBEsol": {"on_each_member's_sign": {"agree": 1, "disagree": 0, "too_close_to_tell": 1}, "on_each_pair's_order": {"agree": 1, "disagree": 0}, "mean_difference": 0.25, "mean_absolute_difference_as_percent_of_the_mean_size": 20.8, "mean_absolute_difference_in_changes_between_members_as_percent_of_their_mean_size": 8.3}}}]}